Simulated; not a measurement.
{"formula": "C8H8OS", "space_group": "P2_1/c", "property": "Bader charges", "method": {"name": "r²SCAN+rVV10, with Bader's analysis of the density", "program": "our DFT code", "known_error": "In our tests on over 100 crystals, our DFT code's and VASP's mean charges of an element differed by 0.01 e in the median, and by about 0.3 e at most, in perchlorates, where our DFT code's match a calculation with all the electrons."}, "notes": ["Sites are numbered by element in the order of the structure's list, and are given only where an element's atoms differ by 0.05 e or more.", "A Bader charge is not an oxidation state: in a salt it's usually smaller, and in an alloy it also counts how the atoms share the space.", "Our own script averages the atoms' charges, and gives any maximum of the density on a bond between two like atoms of a non-metal or metalloid to those atoms.", "The remaining notes are on the crystal's structure and ground state.", "In a crystal of molecules, the gap in r²SCAN+rVV10 was typically 35 to 45% narrower than by G₀W₀ in our tests."], "values": {"mean_charges_e": {"C": 0.05, "H": 0.08, "O": -1.21, "S": 0.18}, "charges_of_unlike_sites_e": {"C1": -0.18, "C2": 0.0, "C3": -0.22, "C4": -0.02, "C5": -0.03, "C6": 0.94, "C7": -0.03, "C8": -0.06, "H1": 0.05, "H2": 0.07, "H3": 0.08, "H4": 0.1, "H5": 0.05, "H6": 0.09, "H7": 0.07, "H8": 0.1}, "mean_basin_volumes_Å3": {"C": 10.3, "H": 5.9, "O": 16.5, "S": 26.5}}, "structure": {"cell": {"a": 7.846, "b": 8.108, "c": 11.632, "beta": 110.73}, "sites": [["C", "4e", 0.0906, 0.1022, 0.4021], ["C", "4e", 0.2103, 0.0552, 0.9744], ["C", "4e", 0.2383, 0.0989, 0.8679], ["C", "4e", 0.2447, 0.5949, 0.5392], ["C", "4e", 0.3161, 0.7394, 0.5142], ["C", "4e", 0.3216, 0.0011, 0.7954], ["C", "4e", 0.381, 0.732, 0.9178], ["C", "4e", 0.3869, 0.6642, 0.3266], ["H", "4e", -0.0338, 0.1617, 0.4024], ["H", "4e", 0.0569, 0.5217, 0.8643], ["H", "4e", 0.1547, 0.1495, 0.0171], ["H", "4e", 0.1892, 0.0941, 0.4957], ["H", "4e", 0.2106, 0.5937, 0.6221], ["H", "4e", 0.3293, 0.6583, 0.077], ["H", "4e", 0.44, 0.6109, 0.9162], ["H", "4e", 0.4548, 0.7124, 0.2671], ["O", "4e", 0.3369, 0.0685, 0.7027], ["S", "4e", 0.1837, 0.2066, 0.3011]], "relaxed_in": "r²SCAN+rVV10", "starting_structure": "a measured one from the Crystallography Open Database"}, "ground_state": {"method": "r²SCAN+rVV10", "program": "our DFT code", "energy_above_hull_meV_per_atom": 213, "magnetic_order": "none"}, "notes_on_the_results": {"notes": ["The remaining notes are on the crystal's structure and ground state.", "Its volume ends 5% smaller than in the measured structure from which it began. The calculation leaves out thermal and zero-point expansion."]}, "run_times": {"this_property": ["Our DFT code, r²SCAN+rVV10 single point with Bader charges (72 atoms, 60 k-points): 19 s on 16 vCPUs (AMD EPYC)."]}}